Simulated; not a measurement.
{"film": "amorphous In–Ga–Zn oxide (In:Ga:Zn = 1:2:1)", "defect": "an oxygen vacancy", "method": "Plane-wave PAW DFT in VASP 6.6.1, with the potentials In_d, Ga_d_GW, Zn, O and H, at 450 eV, in a periodic amorphous cell of about 72 metal atoms, made self-consistent at the one k-point (¼, ¼, ¼). Each run begins with a rough one in PBEsol, which in a charged cell gives a BRMIX warning, as it starts from neutral atoms. Every run is a single point at a structure that r²SCAN relaxed in our DFT code, in a cell that a learned potential had quenched. A defect's structure is a minimum from a search about one site. It needn't be the lowest there, nor its charge the stable one. The cell has one defect for about 100 O, and a uniform background cancels any charge. Its O are matched to the perfect film's by the least movement, which also names any vacant site, and a distance from the defect is from the nearest of that site and its H. r²SCAN and LAK are meta-GGAs, and HSE06 is a screened hybrid. A quadrupole coupling, as NMR sees it, is C_Q = eQV_zz/h, where V_zz is the largest principal value in size of the electric field gradient at the nucleus, with the atoms at rest and no spin. η is that tensor's asymmetry, from 0 to 1, and near 1 the sign of C_Q means little. Q is 2.85783 for ²H, −25.58 for ¹⁷O, 772 for ¹¹⁵In, 107 for ⁷¹Ga and 122 for ⁶⁷Zn, in mb (Pyykkö, Mol. Phys. 116, 1328, 2018), the last good to 8%. The cores are frozen, so their polarisation is left out. The atoms described are any H, any hydroxyl's O, the nearest metal to any H on metal and, where electrons are trapped, the nearby metal or pair of metals whose spheres gain most s electrons in r²SCAN. Beside an H, those must also match the metals that hold the electrons in our DFT code. If that leaves no O or no metal, the most changed one is added, which is that within 4 Å whose 1s level the defect moves most, up or down. In, Ga and Zn count as bonded to O within 2.65, 2.35 and 2.5 Å, and to H within 2.45, 2.2 and 2.25, and H to O within 1.3.", "film's_making": "The film is modelled by 8 cubic, periodic and stoichiometric cells of 171 atoms, with no surface and no hydrogen of their own. A learned potential cooled each from a melt, at 10 K/ps from 1,900 to 700 K, at no pressure. r²SCAN relaxed the cells to zero pressure, though a cube keeps a shear stress of about 1 GPa, and aged them: it put a vacancy (neutral, and +2) or a proton at each O, or a hydride beside each metal atom, relaxed, undid that and relaxed again, and kept any form that was over 0.04 eV lower with no O–O or metal–metal bond. A wider search can still find lower ones. A sputtered or ALD film isn't made so, and its structure may differ.", "known_errors": "Against PySCF's r²SCAN with all electrons in 11 small molecules, the gradients at In, Ga and Zn were on average 10 to 12% too small with the usual potentials, and 2 to 4% with semicore ones, which free the next s and p shells. With either they were about 4% too small at O, and 3% too large at H. In four cells of amorphous InGaZnO₄, semicore potentials raised In's by 10%, Ga's by 9% and Zn's by 4%. No value here is corrected for that. In five defects' cells with the usual potentials, a cutoff of 600 eV or four k-points moved an element's in r²SCAN by under 1% on average. No larger cell was tried, and no second code has repeated a film.", "lab_check": "Against seven measured couplings of Zn, Ga and O in crystalline oxides and hydroxides, r²SCAN's median miss was 20%, which misses our bar of 15%, LAK's 20% and HSE06's 18%. r²SCAN's were 20 to 26% too small at three Ga, 43% at the one Zn, and up to 17% too large at three O. With semicore potentials, which we tried afterwards, its median miss was 18%. We found none at In or H, or in a film.", "series": "Quadrupole couplings: oxygen vacancies in amorphous In–Ga–Zn oxide (In:Ga:Zn = 1:2:1)", "cell": {"name": "cell 2, site 98", "atoms_with_no_defect": "In18 Ga36 Zn18 O99", "side_Å": 12.88, "film's_density_g/cm³": 5.66}, "charge": "0", "metals_about_the_vacant_site_in_the_perfect_film": "InGa2", "atoms_within_4_Å_of_the_defect_or_described_below,_by_their_numbers_in_this_cell,_xyz_in_Å": "the vacant site: 0.00 0.00 0.00; Ga 20: -1.27 -0.61 -0.26; In 15: 1.32 -1.13 -0.07; O 95: 0.98 1.81 -1.13; O 82: -2.57 0.74 0.08; Ga 49: 0.81 2.70 0.50; O 144: -1.76 -1.02 -2.03; O 163: -1.69 -2.31 0.60; O 145: -0.66 -0.82 2.74; O 87: 1.21 1.79 2.05; O 106: 0.87 -2.42 -1.89; O 150: 2.66 -0.68 1.70; O 111: 1.08 -2.84 1.25; Zn 67: -0.05 1.88 -2.73; Ga 44: -0.25 -1.51 -2.99; O 99: -0.96 3.17 0.63; Zn 69: -2.16 2.55 -0.80; Ga 41: -0.51 -2.61 2.20; O 81: 0.36 0.13 -3.69; O 153: 3.32 -1.63 -0.57; Ga 40: 2.83 0.90 2.48; O 158: -1.99 1.97 -2.85", "about_this_form": ["The perfect film here is a lower form of the cell, to which the search for this defect led."], "nuclei": [{"nucleus": "¹⁷O of atom 106", "is": "the most changed O within 4 Å", "neighbours_(and_how_many_O_each_metal_has)": "Ga at 1.81 Å (4 O), Zn at 1.95 Å (4 O), In at 2.28 Å (4 O)", "from_the_defect_Å": 3.19, "in_the_perfect_film": "Ga at 1.83 Å (4 O), Zn at 1.99 Å (4 O), In at 2.13 Å (5 O)", "moved_from_there_Å": 0.16, "in_the_perfect_film_in_r²SCAN": {"C_Q_MHz": 5.41, "η": 0.22}, "C_Q_MHz": {"r²SCAN": 4.7, "LAK": 4.36, "HSE06": 4.89}, "η": {"r²SCAN": 0.4, "LAK": 0.46, "HSE06": 0.4}}, {"nucleus": "¹¹⁵In of atom 15", "is": "a metal with a share of the trapped electrons", "neighbours": "O at 2.12, 2.17, 2.26 and 2.28 Å; nearest metal Ga at 2.64 Å", "from_the_defect_Å": 1.74, "in_the_perfect_film": "O at 2.06, 2.06, 2.09, 2.13 and 2.19 Å; nearest metal Ga at 3.25 Å", "moved_from_there_Å": 0.3, "s_electrons_gained_in_r²SCAN": 0.12, "in_the_perfect_film_in_r²SCAN": {"C_Q_MHz": 180, "η": 0.87}, "C_Q_MHz": {"r²SCAN": -339, "LAK": -350, "HSE06": -365}, "η": {"r²SCAN": 0.36, "LAK": 0.33, "HSE06": 0.36}}, {"nucleus": "⁷¹Ga of atom 20", "is": "a metal with a share of the trapped electrons", "neighbours": "O at 1.89, 1.91 and 1.95 Å; nearest metal In at 2.64 Å", "from_the_defect_Å": 1.43, "in_the_perfect_film": "O at 1.84, 1.84, 1.84 and 1.87 Å; nearest metal Ga at 3.08 Å", "moved_from_there_Å": 0.42, "s_electrons_gained_in_r²SCAN": 0.1, "in_the_perfect_film_in_r²SCAN": {"C_Q_MHz": 8.5, "η": 0.7}, "C_Q_MHz": {"r²SCAN": -16.2, "LAK": -17.6, "HSE06": -17.1}, "η": {"r²SCAN": 0.34, "LAK": 0.3, "HSE06": 0.35}}], "other_atoms_within_4_Å": {"columns": "the atom (and its neighbours), its distance from the defect in Å, C_Q in MHz in the perfect film in r²SCAN, the same here in r²SCAN, LAK and HSE06, and η here in r²SCAN", "rows": ["O 95 (GaZn2) 2.35 5.16 -3.25 -3.05 -3.39 0.83", "O 82 (Ga2Zn) 2.68 3.85 4.54 4.25 4.66 0.87", "Ga 49 (4 O) 2.86 18.2 24.3 24.2 25.2 0.08", "O 144 (Ga2Zn) 2.87 4.38 4.07 3.83 4.21 0.35", "O 163 (Ga3Zn) 2.93 4.08 2.88 2.79 2.97 0.79", "O 145 (Ga3) 2.93 3.99 3.60 3.40 3.66 0.58", "O 87 (InGa2) 2.97 5.70 5.38 5.06 5.52 0.49", "O 150 (In2Ga) 3.23 5.93 5.68 5.33 5.88 0.26", "O 111 (In2GaZn) 3.28 -2.33 -2.17 -2.17 -2.21 0.81", "Zn 67 (4 O) 3.31 -19.4 -18.3 -18.5 -18.9 0.74", "Ga 44 (4 O) 3.36 -11.1 -15.1 -15.0 -15.9 0.50", "O 99 (GaZn2) 3.37 4.24 4.52 4.29 4.62 0.69", "Zn 69 (4 O) 3.43 -25.4 -21.4 -21.7 -22.1 0.91", "Ga 41 (5 O) 3.45 8.8 9.0 9.3 9.5 0.77", "O 81 (InGaZn2) 3.71 -3.42 -3.25 -3.13 -3.30 0.66", "O 153 (In2Ga) 3.74 6.70 7.11 6.72 7.32 0.37", "Ga 40 (4 O) 3.87 -30.8 -35.6 -35.8 -37.1 0.53", "O 158 (GaZn3) 3.99 -3.53 -3.70 -3.61 -3.78 0.37"]}, "run_times": ["r²SCAN ground state, with core levels and field gradients, in VASP, 2 runs (170 to 171 atoms): 732 to 1,595 s each on 16 vCPUs (AMD EPYC, Intel Xeon).", "LAK ground state, with core levels and field gradients, in VASP (170 atoms): 806 s on 16 vCPUs (AMD EPYC).", "HSE06 ground state, with core levels and field gradients, in VASP (170 atoms): 3,135 s on 16 vCPUs (Intel Xeon)."]}